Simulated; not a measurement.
{"formula": "TaNbIr2Ge2", "space_group": "Pm", "property": "band gap", "method": {"name": "HSE06, without phonons or spin–orbit coupling, but for the values that name the coupling", "program": "dft", "known_error": "In our tests on nine compounds of Pd, Pt or Ir without moments, none an oxide, fluoride or chloride, HSE06 missed the measured gap by 0.3 eV on average, either way."}, "notes": ["In our tests on eight semiconductors of Ru or Ir, HSE06's gaps were 0.3 eV wider than measured on average, and r²SCAN's were the nearer in six.", "The change that spin–orbit coupling makes to the gap is from HSE06 made self-consistent with it.", "Coordinates of k are in the reciprocal axes of the conventional cell."], "values": {"band_gap_eV": 1.39, "gap_type": "indirect", "valence_top_at": "zone-boundary point k = (0, 0, 0.5)", "conduction_bottom_at": "zone-boundary point k = (0, 0.5, 0.5)", "least_direct_gap_eV": 1.53, "least_direct_gap_at": "zone-boundary point k = (0, 0.5, 0.5)", "band_gap_with_spin_orbit_eV": 1.36, "least_direct_gap_with_spin_orbit_eV": 1.51}, "structure": {"cell": {"a": 8.464, "b": 4.232, "c": 12.697, "beta": 109.47}, "sites": [["Ta", "1a", 0, 0, 0], ["Ta", "1a", 0.2501, 0, 0.5], ["Ta", "1a", 0.5001, 0, 0], ["Ta", "1b", 0.125, 0.5, 0.75], ["Nb", "1a", 0.75, 0, 0.5], ["Nb", "1b", 0.3751, 0.5, 0.25], ["Nb", "1b", 0.6251, 0.5, 0.75], ["Nb", "1b", 0.8751, 0.5, 0.25], ["Ir", "1a", 0.1876, 0, 0.8751], ["Ir", "1a", 0.4371, 0, 0.3751], ["Ir", "1a", 0.6878, 0, 0.8754], ["Ir", "1a", 0.9382, 0, 0.3753], ["Ir", "1b", 0.0623, 0.5, 0.1246], ["Ir", "1b", 0.312, 0.5, 0.6249], ["Ir", "1b", 0.5623, 0.5, 0.1244], ["Ir", "1b", 0.8132, 0.5, 0.6252], ["Ge", "1a", 0.1251, 0, 0.2501], ["Ge", "1a", 0.3749, 0, 0.75], ["Ge", "1a", 0.625, 0, 0.2498], ["Ge", "1a", 0.8753, 0, 0.75], ["Ge", "1b", 0.0004, 0.5, 0.5002], ["Ge", "1b", 0.25, 0.5, 0], ["Ge", "1b", 0.4997, 0.5, 0.4999], ["Ge", "1b", 0.7501, 0.5, 0]], "relaxed_in": "r²SCAN", "starting_structure": "a calculated one from the Open Quantum Materials Database"}, "ground_state": {"method": "r²SCAN", "program": "dft", "energy_above_hull_meV_per_atom": 0, "band_gap_eV": 0.94, "band_gap_with_spin_orbit_eV": 0.91, "magnetic_order": "none"}, "run_times": {"this_property": ["HSE06 single point with band energies (24 atoms, 50 k-points, bands at 7 k-points): 86 s on 32 vCPUs (AMD EPYC).", "HSE06 single point with band energies (24 atoms, 12 k-points, bands at 2 k-points): 42 s on 16 vCPUs (AMD EPYC).", "HSE06+SOC single point with band energies (24 atoms, 12 k-points, bands at 2 k-points): 2.8 min on 32 vCPUs (AMD EPYC).", "Together these used 2.5 vCPU-hours."]}}